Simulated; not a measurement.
{"formula": "HfGa2", "space_group": "I4_1/amd", "property": "relaxed structure and formation energy", "method": {"name": "r²SCAN", "program": "dft", "known_error": "On alloys and other crystals with few anions or none in our tests, it missed measured formation enthalpies by 0.05 eV per atom and volumes by 1.5% on average. Its competing phases and elements may have used one too. Put on one zero, their energies agreed within 0.13 meV per atom in nine of ten, but about one magnetic run in fifty ended in another state."}, "notes": ["A learned potential took the relaxation's first steps, and DFT finished it. No distortion of lower symmetry was looked for, except any that an order of spins or orbitals brings, so the crystal may be unstable against one.", "The values with spin–orbit coupling rest on a further run, with no atom moved. All the others leave it out.", "The hull is built from a list of measured and predicted phases of these elements, in the same method. Most of those were relaxed by a learned potential and then loosely by DFT, which in a few left the potential's cell as it was.", "In our tests the cohesive energies of 22 transition metals missed by 0.4 eV per atom on average, and a compound carries its elements' errors in proportion.", "The states at the Fermi level are averaged over about 0.1 eV.", "A label such as Ga1 counts that element's sites, in the structure's order.", "The formation energy is relative to hcp Hf and α-Ga."], "caution": "Some of these results are doubtful; see the notes after them.", "structure": {"origin_choice": 2, "cell": {"a": 4.032, "c": 25.369}, "sites": [["Hf", "8e", 0, 0.25, 0.2997], ["Ga", "8e", 0, 0.25, 0.1242], ["Ga", "8e", 0, 0.25, 0.7865]], "relaxed_in": "r²SCAN", "before_relaxation": {"source": "a measured one from the Crystallography Open Database", "space_group": "I4_1/amd", "origin_choice": 2, "cell": {"a": 4.046, "c": 25.446}, "sites": [["Hf", "8e", 0, 0.25, 0.301], ["Ga", "8e", 0, 0.25, 0.125], ["Ga", "8e", 0, 0.25, 0.789]]}}, "values": {"formation_energy_eV_per_atom": -0.501, "energy_above_hull_meV_per_atom": 0, "cohesive_energy_eV_per_atom": 4.51, "band_gap_eV": 0.0, "states_at_fermi_level_per_eV_per_atom": 0.29, "unenhanced_sommerfeld_coefficient_mJ_per_K2_per_mol_of_atoms": 0.69, "density_g_per_cm3": 10.24, "volume_Å3_per_atom": 17.18, "magnetic_order": "none", "formation_energy_with_spin_orbit_eV_per_atom": -0.5, "band_gap_with_spin_orbit_eV": 0.0, "states_at_fermi_level_with_spin_orbit_per_eV_per_atom": 0.3, "dimensions_of_bonding": 3, "is_polar": false, "nearest_neighbours_Å": {"Ga–Ga": 2.74, "Hf–Ga": 2.76}, "neighbours": {"Hf": "10 Ga at 2.76 to 2.97 Å and 2 Hf at 3.23 Å [cuboctahedron]", "Ga1": "4 Hf (2 at 2.76 and 2 at 2.79 Å) and 8 Ga (4 at 2.85, 2 at 3.00 and 2 at 3.03 Å) [cuboctahedron]", "Ga2": "6 Ga (2 at 2.74, 2 at 3.00 and 2 at 3.03 Å) and 6 Hf (4 at 2.87 and 2 at 2.97 Å) [cuboctahedron]"}, "lowest_mixture_of_other_formulas": [{"formula": "Hf2Ga3", "space_group": "Fdd2", "share_of_atoms": 0.556, "formation_energy_eV_per_atom": -0.561, "structure_is_from": "the Materials Project"}, {"formula": "HfGa3", "space_group": "I4/mmm", "share_of_atoms": 0.444, "formation_energy_eV_per_atom": -0.412, "structure_is_from": "the Materials Project"}], "energy_above_that_mixture_meV_per_atom": -6}, "measured": ["Measured at an unlisted temperature: a = 4.046 Å and c = 25.446 Å (Zeitschrift für Metallkunde 53, 474, 1962; COD 1522868). The relaxed volume is 1.0% smaller. In the measured cell, the relaxed fractional coordinates put every atom within 0.07 Å of its measured place.", "Measured: volume 17.36 Å³/atom (diffraction)."], "notes_on_the_results": {"notes": ["Another structure of this formula, one built by analogy with a form of ZrGa₂, in space group Cmmm, lies 1 meV per atom below the crystal, which counts as a tie, and has nearly the same volume.", "The relaxed crystal is itself among the listed phases, one from the Materials Project, and the Materials Project or the COD lists a sample in its space group.", "No lower state came from starting with parallel spins.", "Its electrons could fill whole bands, but these overlap the next by at least 1.71 eV."]}, "run_times": {"relaxation_and_ground_state": ["r²SCAN single point, 5 runs (12 atoms): from 9 s (144 k-points, light settings) to 23 s (576 k-points) on 4 vCPUs (AMD EPYC), summing to 77 s.", "r²SCAN relaxation, 2 runs (12 atoms, 4 steps): 8 s (243 k-points) and 12 s (576 k-points) on 16 vCPUs (AMD EPYC).", "r²SCAN single point with band energies (12 atoms, 200 k-points, bands at 106 k-points): 8 s on 16 vCPUs (AMD EPYC).", "r²SCAN single point with density of states (12 atoms, 147 k-points, 1,176-point k-mesh for the density of states): 7 s on 16 vCPUs (AMD EPYC).", "r²SCAN+SOC single point with density of states (12 atoms, 147 k-points, 1,176-point k-mesh for the density of states): 25 s on 16 vCPUs (AMD EPYC).", "Together these used 21 vCPU-minutes."]}}